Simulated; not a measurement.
{"formula": "Ag2HgSnTe3S", "space_group": "Cm", "property": "point defect", "of": {"defect": "F on S's site"}, "method": {"name": "HSE06 supercell at one k-point, with the atoms held where r²SCAN+rVV10 left them after a search in PBEsol, and corrected for its size", "program": "VASP 6.6.1, with our DFT code for the band gap and the permittivities, and pydefect 0.10.1 for the correction"}, "notes": ["Charges from +1 to −1 were calculated, in a supercell of 48 atoms whose images lie 11.8 Å apart. There, at one mean-value k-point, away from Γ, VASP relaxed eleven defect structures with PBEsol, and then, with r²SCAN+rVV10, the best at each charge that the defect held. A relaxation stops, often at its first step in the second functional, once it is predicted to gain under 4 meV more in the first or 8 meV in the second, and that gain is counted. One that runs out of steps may have up to 50 meV left. The size correction (after Kumagai and Oba) uses a static permittivity of 12.9 to 16.4 by axis, from our DFT code's perturbation theory with r²SCAN. That functional gives this crystal a direct gap of only 0.28 eV, so the permittivity is a rough one, from a coarse k-mesh that avoids the points of high symmetry.", "Only the nearest neighbours are listed, so longer bonds may be left out.", "A shallow level's depth isn't the hybrid's own, since the model takes its mass and permittivity from the study in r²SCAN.", "The remaining notes are on the crystal's structure and ground state.", "The ground state's two gaps alone don't show whether spin–orbit coupling has inverted the bands.", "r²SCAN+rVV10 puts Cu's and Ag's filled d levels too high, so such a compound's gap is typically 0.6 to 1.1 eV too narrow, and can close."], "values": {"host_band_gap_eV": 0.55, "stable_charges": [1, 0], "transition_levels": [{"charges": "+1/0", "above_valence_band_eV": 0.55, "below_conduction_band_eV": 0.0, "kind": "shallow donor"}]}, "structure": {"cell": {"a": 8.739, "b": 8.94, "c": 7.628, "beta": 124.69}, "sites": [["Ag", "4b", 0, 0.219, 0], ["Hg", "2a", 0.5279, 0, 0.4713], ["Sn", "2a", 0.0243, 0, 0.4622], ["Te", "2a", 0.6351, 0, 0.1879], ["Te", "4b", 0.1214, 0.2446, 0.7298], ["S", "2a", 0.1451, 0, 0.2423]], "relaxed_in": "r²SCAN+rVV10", "starting_structure": "a calculated one from the Open Quantum Materials Database"}, "ground_state": {"method": "r²SCAN+rVV10", "program": "our DFT code", "energy_above_hull_meV_per_atom": 46, "magnetic_order": "none"}, "notes_on_the_results": {"notes": ["VASP then ran HSE06 on two of the defect's structures and on the perfect cell, with the atoms held. Those are the states that were stable in r²SCAN or might become so, and the hybrid hasn't tested any other charge. The valence-band top is the perfect cell's highest level, moved by r²SCAN's step from its k-point to the true top, and the gap of 0.6 eV is HSE06's by our DFT code. These values leave out spin–orbit coupling, which narrows the ground state's gap by 0.10 eV.", "As the Fermi level rises through the gap, the defect's charge goes from +1 to 0. (+1/0) is shallow: no deeper state of its electron was found, and a hydrogen-like model with a calculated band mass of 0.12 free-electron masses binds it by under 0.01 eV. No negative state was found to be stable in the gap (though the crossing (+1/−1) lies only 0.24 eV inside the conduction band).", "Counting from the valence-band top, the study from r²SCAN+rVV10's energies, in the same gap, has (+1/−1) at 0.54 eV.", "At a charge of +1, it has 1 Sn at 1.97 Å, where S had 1 Sn at 2.44 Å, 2 Ag at 2.49 Å and 1 Hg at 2.75 Å (of which 2 Ag are now 3.41 to 3.45 Å away and 1 Hg is now 3.65 Å away), and lies 0.7 Å off the site, and 2 Ag atoms have moved 0.7 Å away from the defect's site."], "on_the_method": {"known_error": "Twenty donors' levels were 0.13 eV from measured ones on average, but the eight deeper than 0.1 eV were 0.3 off and the worst 1.2."}}, "run_times": {"this_property": ["Our DFT code, r²SCAN single point, 2 runs (8 atoms): 10 s (36 k-points) and 34 s (144 k-points) on 4 vCPUs (Intel Xeon).", "Our DFT code, r²SCAN single point with band energies (8 atoms, 100 k-points, bands at 147 k-points): 38 s on 16 vCPUs (Intel Xeon).", "Our DFT code, r²SCAN single point with band energies, 3 runs (8 atoms, 100 k-points): from 17 s (bands at 15 k-points) to 20 s (bands at 20 k-points) on 4 vCPUs, summing to 56 s.", "Our DFT code, HSE06 single point with band energies, 2 runs (8 atoms, 75 k-points): 3.3 min (bands at 5 k-points) and 3.8 min (bands at 4 k-points) on 16 vCPUs (AMD EPYC).", "Our DFT code, HSE06 single point (8 atoms, 75 k-points): 2.4 min on 16 vCPUs (AMD EPYC).", "Our DFT code, r²SCAN single point with band energies (8 atoms, 75 k-points, bands at 4 k-points): 21 s on 4 vCPUs (AMD EPYC).", "Our DFT code, r²SCAN DFPT permittivity and Born charges with their ground state (8 atoms, 32 k-points): 2.2 min on 16 vCPUs (AMD EPYC).", "Our DFT code, r²SCAN DFPT Γ-point phonons with their ground state (8 atoms, 32 k-points): 12 min on 16 vCPUs (AMD EPYC).", "pydefect, finite-size charge corrections, 12 runs: 1 to 2 s each on 4 vCPUs, summing to 23 s.", "Its runs, timed or not, include those on the perfect crystal, and the semilocal search for the defect's structures."]}}